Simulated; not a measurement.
{"formula": "HgPdP2O7", "space_group": "C2/c", "property": "band gap", "method": {"name": "HSE06, without phonons or spin–orbit coupling, but for the values that name the coupling", "program": "dft", "known_error": "We have no test on such crystals, and in our tests on nine compounds of Pd, Pt or Ir without moments, none an oxide, fluoride or chloride, HSE06 missed the measured gap by 0.3 eV on average, either way."}, "notes": ["If this gap lies between the filled and the empty d levels of Pd, excitations within that shell can absorb light far below it.", "HSE06's band edges were sought on its k-mesh, at points where the ground state's bands lie at or near their edges, and where its own levels pointed to a narrower gap. So a place that symmetry doesn't fix is usually taken from those bands, and is only rough.", "The change that spin–orbit coupling makes to the gap is from HSE06 made self-consistent with it.", "Coordinates of k are in the reciprocal axes of the conventional cell."], "values": {"band_gap_eV": 3.42, "gap_type": "indirect", "valence_top_at": "Γ", "conduction_bottom_at": "near k = (0.99, 0.3, 0)", "least_direct_gap_eV": 3.5, "least_direct_gap_at": "near k = (0.99, 0.3, 0)", "band_gap_with_spin_orbit_eV": 3.38, "least_direct_gap_with_spin_orbit_eV": 3.43}, "structure": {"cell": {"a": 14.308, "b": 4.903, "c": 8.886, "beta": 101.24}, "sites": [["Hg", "4c", 0.25, 0.25, 0], ["Pd", "4a", 0, 0, 0], ["P", "8f", 0.1011, 0.3649, 0.2761], ["O", "4e", 0, 0.5208, 0.25], ["O", "8f", 0.1047, 0.2212, 0.1247], ["O", "8f", 0.1069, 0.178, 0.4143], ["O", "8f", 0.1782, 0.4181, 0.7976]], "relaxed_in": "r²SCAN", "starting_structure": "a calculated one from the Materials Project"}, "ground_state": {"method": "r²SCAN", "program": "dft", "energy_above_hull_meV_per_atom": 0, "band_gap_eV": 1.76, "band_gap_with_spin_orbit_eV": 1.69, "magnetic_order": "none"}, "run_times": {"this_property": ["HSE06 single point with band energies, 2 runs (22 atoms): 86 s (16 k-points, bands at 2 k-points) and 4.3 min (36 k-points, bands at 5 k-points) on 16 vCPUs (Intel Xeon).", "HSE06+SOC single point with band energies (22 atoms, 16 k-points, bands at 2 k-points): 1.9 min on 32 vCPUs (Intel Xeon).", "Together these used 2.5 vCPU-hours."]}}